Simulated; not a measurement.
{"property": "how strain changes a hop's barrier", "host": "wurtzite BeO", "formula": "BeO", "defect": "an interstitial Br", "symbol": "Br_i", "method": "Plane-wave PAW DFT, in a supercell of 224 sites with one k-point away from Γ, Gaussian smearing of 0.01 eV and no symmetry, at 0 K and without vibrations, dispersion or spin–orbit coupling. The starts are the lowest form and the highest saddle of the lowest path for long-range travel that a search with elastic bands had found in r²SCAN, without strain and with an older build. r²SCAN relaxed the atoms to 0.005 eV/Å without strain, and to 0.01 at each strain of the series. The saddle, to twice those forces, came from a minimum-mode search that tested its curvature and order once but not its ends, and was mostly followed by relaxations across that mode and our own Newton steps along it. HSE06 and PBEsol each moved the atoms again, without strain. Each method has its own lattice and elastic constants, and its cutoff's middle is 570 eV in r²SCAN, 510 eV in HSE06 and 510 eV in PBEsol. Each relaxed cell was searched for lower electronic states. A strained one starts from the unstrained structure and magnetic order, so another form may come lower under strain. Dipoles come from the stress less the perfect supercell's, averaged over the defect's own symmetry. Charged formation energies have Kumagai and Oba's correction, with r²SCAN's static permittivity and its slope in the strain. Their dipoles take the band edge's own slope, in place of the program's estimated offset. A barrier is a plain difference of energies.", "known_error": "This kind missed its check against measurements. The main methods missed five measured migration volumes, all small, by 93% of their mean size on average. Only one was in a host with a gap, germanium, where r²SCAN has the right sign but over twice the size. No saddle's anisotropy was checked. A migration volume can depend on the supercell's size, mostly in oxides and Ge. In r²SCAN a larger supercell changed 13 of 77 migration volumes by over 10% and 0.5 Å³, with a median of 19% among those. Ten of them were among the 32 in oxides, and two among the five in Ge.", "definitions": "Strain and stress are positive in tension. The conventional cell's a lies along x and its b in the plane of x and y, and tensors are listed as xx, yy, zz, yz, xz and xy. The elastic dipole is minus the formation energy's slope in the strain, with the atoms' chemical potentials fixed. The relaxation volume is that energy's slope in the pressure, where 1 Å³ is 6.24 meV/GPa. It's the crystal's change of volume at a fixed number of sites. An atom's listed neighbours are only its nearest, and may leave out bonds that are over about a tenth longer. A charged defect's values depend on where its electrons go, and have the Fermi level tied to the valence band's top unless they name the conduction band. Where a strain splits either edge, dipoles and slopes take its mean. The barrier is the saddle's energy over the lowest form's, which needn't lie beside it, and leaves out the defect's formation. The migration dipole is the saddle's less the mean over the lowest form's orientations, and a positive migration volume means that pressure raises the barrier. Under biaxial strain the crystal is a film on the named plane with a free face, and under uniaxial stress a bar along the named direction with free sides, both by linear elasticity. Slopes are for the printed orientation under each equivalent plane or direction. The series takes at each sign the one that lowers the energy most, as if the defect could turn, and does so for the form and the saddle separately, so it gives the easiest copy of this hop, which needn't be enough for long-range travel. The barrier's slopes hold only while a strain splits the lowest form's orientations by less than kT.", "notes": ["In its lowest form the added Br has taken a site of O, and the lattice nearby has made room for the O that it ousted.", "Another saddle on the path lay within 0.15 eV of this one, and could become the highest under strain.", "Another form lay within 0.15 eV of the lowest, and could fall below it under strain.", "This charge needn't be the stable one at a given Fermi level.", "At a biaxial strain of +2% in r²SCAN, the lowest form may have changed its form, as an atom moved 0.55 Å and its energy is 103 meV lower than the stresses account for.", "At a biaxial strain of +1% in r²SCAN, the saddle may have changed its form, as an atom moved 0.20 Å and its energy is 16 meV lower than the stresses account for."], "host_crystal": {"space_group": "P6_3mc", "a_b_c_Å": {"r²SCAN": [2.691, 2.691, 4.371], "HSE06": [2.684, 2.684, 4.357], "PBEsol": [2.692, 2.692, 4.371]}, "volume_per_atom_Å3": {"r²SCAN": 6.85, "HSE06": 6.8, "PBEsol": 6.86}, "bulk_modulus_GPa": {"r²SCAN": 225, "HSE06": 228, "PBEsol": 217}, "elastic_constants_in_r²SCAN_GPa": {"C11": 462, "C12": 125, "C13": 87, "C33": 501, "C44": 149, "C66": 168}, "band_gap_eV": {"r²SCAN": 8.56, "HSE06": 9.65, "PBEsol": 7.52}, "gap_under_pressure_meV_per_GPa": {"r²SCAN": 49.3, "HSE06": 50.0, "PBEsol": 48.1}}, "lowest_form": {"charge": -1, "net_spin_μB": 0, "structure_in_r²SCAN": {"point_group_within_0.1_Å": "1", "in_words": "One Br has 4 Be at 2.08 to 2.12 Å, and lies on a site of O, which in the perfect crystal has 4 neighbours at a mean 1.65 Å. One Be has 1 O at 1.50 Å and 3 O at 1.65 to 1.68 Å, and lies 0.43 Å from a site of Be, which in the perfect crystal has 4 neighbours at a mean 1.65 Å. One O lies between the sites, with 4 Be at 1.50 to 1.64 Å. A site of O, which in the perfect crystal has 4 neighbours at a mean 1.65 Å, is empty, with 1 Be at 1.38 Å, 2 Be at 1.79 to 1.80 Å and 1 Be at 2.06 Å from its middle. In all, the count of empty sites is 1, and that of guests and atoms off their own sites 4. The host's other largest moves are Be by 0.62 Å, Be by 0.53 Å, O by 0.46 Å and Be by 0.39 Å.", "nearest_atoms_Å": ["Br -2.06 0.20 0.41", "Be 0.47 0.12 -1.58", "O 0.35 -0.93 -0.51", "O 0.72 0.38 1.21", "Be -0.28 -0.80 0.86", "Be 0.57 1.90 1.17", "Be 1.99 -0.55 1.16", "Be -0.69 -2.00 -1.15", "Be 1.59 -1.86 -1.03", "O 0.51 1.76 -1.72", "O -0.99 -0.47 -2.13", "O 2.00 -0.48 -1.92", "Be -3.78 -0.72 1.14", "Be -2.15 2.13 1.15", "Be -2.23 0.27 -1.70"]}, "Bader_charges_and_volumes_in_r²SCAN": "Br -0.87 e and 19.8 Å³; Be +1.75 e and 1.4 Å³; O -1.75 e and 9.6 Å³; the perfect host's Be +1.76 e and 1.4 Å³; the perfect host's O -1.76 e and 12.3 Å³", "elastic_dipole_eV": {"r²SCAN": [41.7, 42.5, 52.9, -2.3, 3.4, -0.8], "HSE06": [41.8, 42.6, 52.9, -2.3, 3.4, -0.8], "PBEsol": [39.2, 40.8, 47.4, -2.2, 3.3, -0.5]}, "relaxation_volume_Å3": {"r²SCAN": 32.6, "HSE06": 32.2, "PBEsol": 31.3}, "relaxation_volume_with_the_Fermi_level_at_the_conduction_band_Å3": {"r²SCAN": 24.7, "HSE06": 24.2, "PBEsol": 23.6}}, "saddle": {"charge": -1, "net_spin_μB": 0, "structure_in_r²SCAN": {"point_group_within_0.1_Å": "1", "in_words": "One Br lies between the sites, with 1 Be at 1.90 Å and 3 Be at 2.11 to 2.30 Å. One O lies between the sites, with 3 Be at 1.51 to 1.64 Å. One Be lies between the sites, with 3 O at 1.58 to 1.68 Å, 1 Br at 1.90 Å and 2 Be at 2.05 to 2.06 Å. A site of O, which in the perfect crystal has 4 neighbours at a mean 1.65 Å, is empty, with 1 Be at 1.74 Å and 2 Be at 1.93 to 1.95 Å from its middle. A site of Be, which in the perfect crystal has 4 neighbours at a mean 1.65 Å, is empty, with 2 O at 1.90 to 1.97 Å and 1 O at 2.39 Å from its middle. The host's other largest moves are O by 0.74 Å, O by 0.38 Å, O by 0.36 Å and O by 0.36 Å.", "nearest_atoms_Å": ["Be 0.04 1.46 -0.49", "Br 0.14 0.00 0.72", "O -0.24 -1.78 -0.80", "Be -0.06 -0.79 -1.93", "O -1.45 1.90 -0.18", "O 1.53 1.94 -0.21", "Be -1.33 -1.64 0.38", "Be -1.21 -2.87 -1.55", "O 0.01 1.01 -2.10", "Be 1.58 -1.54 0.68", "Be 1.56 1.83 -1.81", "Be -1.51 1.82 -1.80", "O -1.46 -3.23 0.19", "O -1.50 -1.29 -2.48", "Be 0.01 -0.69 2.91", "O 0.02 0.96 2.94"]}, "Bader_charges_and_volumes_in_r²SCAN": "Br -0.85 e and 18.9 Å³; O -1.74 e and 10.0 Å³; Be +1.73 e and 1.3 Å³", "elastic_dipole_eV": {"r²SCAN": [41.1, 47.4, 49.1, -11.4, 2.9, 1.7], "HSE06": [40.5, 47.5, 48.4, -11.3, 2.4, 1.5], "PBEsol": [41.3, 46.5, 45.8, -10.9, 3.0, 1.3]}, "relaxation_volume_Å3": {"r²SCAN": 32.7, "HSE06": 32.0, "PBEsol": 32.8}, "relaxation_volume_with_the_Fermi_level_at_the_conduction_band_Å3": {"r²SCAN": 24.8, "HSE06": 24.0, "PBEsol": 25.1}}, "hop": {"largest_moves_between_its_ends": "O by (-1.6, -0.4, -1.4) Å, O by (0.6, 1.3, -0.7) Å and Br by (0.0, -1.2, -0.9) Å", "barrier_eV": {"r²SCAN": 2.78, "HSE06": 2.74, "PBEsol": 2.51}, "migration_dipole_eV": {"r²SCAN": [-0.9, 5.4, -3.7, -11.4, 2.9, 1.7], "HSE06": [-1.6, 5.3, -4.4, -11.3, 2.4, 1.5], "PBEsol": [1.3, 6.5, -1.6, -10.9, 3.0, 1.3]}, "migration_volume_Å3": {"r²SCAN": 0.2, "HSE06": -0.2, "PBEsol": 1.5}, "slopes_of_the_barrier": {"meV_per_%_of_biaxial_strain": {"(0 0 1)": {"r²SCAN": -57, "HSE06": -52, "PBEsol": -84}}, "meV_per_%_of_strain_under_uniaxial_stress": {"[1 0 0]": {"r²SCAN": 18, "HSE06": 24, "PBEsol": 2}, "[1 1 0]": {"r²SCAN": -60, "HSE06": -57, "PBEsol": -62}, "[0 1 0]": {"r²SCAN": -22, "HSE06": -25, "PBEsol": -33}}}, "classical_rates_with_an_assumed_prefactor_of_1e13_per_s": {"at_400_°C": {"log10_of_hops_per_s": {"r²SCAN": -7.8, "HSE06": -7.5, "PBEsol": -5.8}, "factor_at_1_GPa_of_pressure": {"r²SCAN": 0.98, "HSE06": 1.0, "PBEsol": 0.85}, "range_of_the_methods_in_decades": 2.0}}}, "agreement_of_the_methods": "Each of the defect's volumes and slopes has 3 methods. Of the 9 that aren't close to zero, they differ on the sign of 1 (the migration volume), and their range is a median 8% of the largest size.", "series_in_r²SCAN": {"hydrostatic_pressure": {"volume_change_%": [-1.5, 0.0, 1.5], "pressure_GPa": [3.47, 0.0, -3.27], "lowest_form": {"mean_distance_from_Br_to_its_4_nearest_Be_Å": [2.08, 2.091, 2.103]}, "saddle": {"mean_distance_from_Br_to_its_2_nearest_Be_Å": [1.999, 2.005, 2.006]}, "barrier_eV": [2.783, 2.779, 2.767]}, "biaxial_strain_on_(0 0 1)": {"strain_%": [-2.0, -1.0, 0.0, 1.0, 2.0], "stress_GPa": [-12.19, -5.82, 0.0, 5.32, 10.16], "volume_change_per_unit_strain": 1.65, "lowest_form": {"mean_distance_from_Br_to_its_4_nearest_Be_Å": [2.066, 2.078, 2.091, 2.105, 2.116]}, "saddle": {"mean_distance_from_Br_to_its_2_nearest_Be_Å": [1.99, 1.998, 2.005, 2.009, 2.026]}, "barrier_eV": [2.852, 2.826, 2.779, 2.687, 2.728]}, "uniaxial_stress_along_[1 0 0]_unless_another_is_named": {"strain_%": [-1.0, 0.0, 1.0], "stress_GPa": [-4.33, 0.0, 4.08], "volume_change_per_unit_strain": 0.62, "lowest_form": {"direction": ["[1 1 0]", null, "[0 1 0]"], "mean_distance_from_Br_to_its_4_nearest_Be_Å": [2.087, 2.091, 2.097]}, "saddle": {"direction": ["[1 0 0]", null, "[1 1 0]"], "mean_distance_from_Br_to_its_2_nearest_Be_Å": [2.006, 2.005, 1.998]}, "barrier_eV": [2.762, 2.779, 2.721]}}, "run_times": ["r²SCAN relaxation and search for lower states of the perfect supercell, in the DFT code (224 atoms): 176 s on 8 vCPUs (AMD EPYC).", "r²SCAN relaxation and search for lower states, in the DFT code, 2 runs (225 atoms): 142 to 188 s each on 8 vCPUs (AMD EPYC 9755).", "r²SCAN relaxations and searches for lower states under strain of the perfect supercell, in the DFT code, 5 runs (224 atoms): 192 to 613 s each on 8 vCPUs (AMD EPYC).", "r²SCAN relaxations and searches for lower states under strain, in the DFT code (225 atoms): 1,352 s on 8 vCPUs (AMD EPYC 9755).", "r²SCAN saddle search and search for lower states, in the DFT code (225 atoms): 698 s on 8 vCPUs (AMD EPYC 9755).", "r²SCAN saddle searches and searches for lower states under strain, in the DFT code (225 atoms): 5,226 s on 8 vCPUs (AMD EPYC 9755).", "HSE06 relaxation and search for lower states of the perfect supercell, in the DFT code (224 atoms): 24 s on one H200.", "HSE06 relaxation and search for lower states, in the DFT code (225 atoms): 25 s on one H100.", "HSE06 saddle search and search for lower states, in the DFT code (225 atoms): 53 s on one H100.", "PBEsol relaxation and search for lower states of the perfect supercell, in the DFT code (224 atoms): 72 s on 8 vCPUs (AMD EPYC).", "PBEsol relaxation and search for lower states, in the DFT code (225 atoms): 113 s on 8 vCPUs (AMD EPYC 9755).", "PBEsol saddle search and search for lower states, in the DFT code (225 atoms): 382 s on 8 vCPUs (AMD EPYC 9755)."]}